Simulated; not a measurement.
{"fragment": "star-C4", "formula": "C4", "abbreviations": {"star-C4": "three bare carbon atoms around a fourth, C4"}, "face": "IrSi(011)", "about": "Part of a survey of atoms and small clusters of C, B, Si and P, some with N or O, which a precursor or co-reactant might leave in the thermal atomic layer deposition of IrSi on itself. The slab was cut from the crystal at rev-vdW-DF2's lattice (a = 5.556, b = 3.295, c = 6.265 Å), and is 7.4 Å thick, with its lowest 50% of atoms held and Si outermost. In rev-vdW-DF2 it had the lowest surface energy, by only 1 to 3%, of 38 endings of 9 low-index faces that aren't polar, each in its smallest cell, at chemical potentials midway between those of the film's equilibria with its two neighbouring solids. In rev-vdW-DF2's tests of this slab with Cl, CO and an adatom, a finer k-mesh than the energies' moved an energy of adsorption by up to 0.03 eV (1.6%), and more held layers by 0.07 eV (4.1%), where the percentages are of those energies' mean size.", "method": "Plane-wave PAW DFT. rev-vdW-DF2 made the structures and vibrations, from starts that learned potentials proposed, and r²SCAN+rVV10, optB88-vdW and RPBE are single points on those structures. optB88-vdW is close kin to rev-vdW-DF2, so their agreement shows little, and RPBE has no dispersion, so it binds large fragments too weakly. A star marks what is adsorbed. Each fragment is alone in its cell on a clean face, where a film that grows is crowded and rough. Energies are electronic, with no zero-point energy unless they say so. The slab is Ir48Si48, with its lowest 48 atoms held, in a cell of 1.57 nm² by 22.5 Å, with a dipole correction. Its k-mesh is 2×2 shifted for structures and 2×2 shifted for energies, which are extrapolated from a Gaussian smearing of 0.2 eV. Each energy had a search for lower electronic states. rev-vdW-DF2's also tested for a magnet, and the other methods have spin only where it found one. Free molecules and solids were relaxed in rev-vdW-DF2 too, in cells and meshes of their own, and each method has one cutoff for them and the slab. Atoms count as bonded within 1.22 times the sum of their covalent radii plus 0.1 Å, and hollows of different stacking aren't told apart. Wavenumbers are with the slab held still, so by the reduced mass the stretch of a bond to one of its atoms is too low, by up to about half where that atom is much the lighter.", "search": "The learned potential PET-MAD relaxed 112 starts, which were made by docking it at random sites. It then tried 64 changes to the lowest. Another learned potential relaxed 144 more starts. DFT relaxed 2 of the proposed structures.", "known_errors": ["Against 9 binding energies of H, O and small molecules on Ru, Rh and Ir, derived from measurements, the mean absolute error was 0.33 eV (29% of the mean size) in rev-vdW-DF2, 0.49 (43%) in r²SCAN+rVV10, 0.33 (29%) in optB88-vdW and 0.29 (25%) in RPBE. In rev-vdW-DF2, all of them were too strong. RPBE's error is mostly that of NH₃ and two alkanes, which it binds too weakly or not at all. In rev-vdW-DF2, 7 differences between them of over 0.2 eV (0.61 on average) were 25% off, and 100% had the right sign. So rev-vdW-DF2 missed our pass mark (0.2 eV and 25%, with differences under 50% off and 85% right in sign). Trends between faces are barely tested. No measured case had a halogen, a precursor or a large ligand, or was on Mo or a compound.", "No measured case had B, Si, P, a bare cluster or a C–C scission, and the error in an energy of formation grows with each atom.", "A random 75 early fragments were searched again, about three times as hard and from another seed. In rev-vdW-DF2 that found a state over 0.1 eV lower (3% of a mean formation energy) in 6 of them, by at most 0.8 eV. The larger ones among them had had about 50 to 65 starts on PET-MAD, where later ones have 112."], "first_starts_that_became_something_else_on_PET-MAD": {"CCCC*": 33, "cyclo[C(C)CC]*": 17, "[C]1[C]2[C][C]12*": 3}, "formation_energy_eV": {"reaction": "4 CH4(g) → star-C4* + 8 H2(g)", "rev-vdW-DF2": 8.77, "r²SCAN+rVV10": 9.49, "optB88-vdW": 8.98, "RPBE": 10.04, "range": "1.27 eV, 14% of their mean size (0.72 eV without RPBE)", "signs": "agree"}, "formation_energy_per_atom_eV": {"rev-vdW-DF2": 2.19, "r²SCAN+rVV10": 2.37, "optB88-vdW": 2.25, "RPBE": 2.51}, "in_rev-vdW-DF2": {"bonded": "C to 1 Ir and 1 Si; C to 2 Ir; C to 2 Ir and 1 Si", "bonds_to_the_slab_Å": {"C1–Si(s)": [1.86], "C1–Ir(s)": [2.04], "C3–Ir(s)": [1.97, 2.04], "C4–Si(s)": [1.87], "C4–Ir(s)": [2.07, 2.28]}, "own_bonds_Å": {"C1–C2": 1.41, "C2–C3": 1.43, "C2–C4": 1.48}, "bader_charge_e": -1.99, "bader_charges_e": {"C1": -0.83, "C2": 0.03, "C3": -0.29, "C4": -0.9}, "work_function_eV": {"clean": 4.95, "with_it": 5.0}, "d_band_centre_of_the_bonded_atoms_when_clean_eV": -2.11, "largest_move_of_a_slab_atom_Å": 0.38, "wavenumbers_cm-1": "315 383 426 449 515 540 564 579 699 1019 1129 1249", "poses_and_their_eV_above_it_on_the_structures_mesh": [["C to 1 Ir and 1 Si; C to 2 Ir; C to 2 Ir and 1 Si", 0.0], ["C to 2 Ir; C to 2 Ir and 1 Si; C to 1 Ir and 1 Si", 0.59]], "structure_Å": "C1 0.00 0.00 0.96; C2 1.38 0.04 1.24; C3 1.85 1.30 0.77; C4 2.38 -0.93 0.76; Ir(s) -0.85 -0.95 -0.64; Si(s) -0.81 1.52 0.25; Ir(s) 1.29 2.59 -0.62; Ir(s) 3.28 0.71 -0.56; Ir(s) 1.74 -1.94 -0.93; Si(s) 4.08 -1.60 0.33"}, "run_times": ["a search for a fragment's poses with the learned potential PET-MAD (100 atoms): 459 s on 16 vCPUs (Intel Xeon).", "relaxations with a learned potential, and not DFT (100 atoms): 6 s on one shared H100.", "rev-vdW-DF2 relaxation of a slab, 3 runs (96 to 100 atoms): 55 to 127 s each on 16 vCPUs (AMD EPYC, Intel Xeon).", "rev-vdW-DF2 single point on a slab, with a search for lower electronic states, 3 runs (96 to 100 atoms): 24 to 442 s each on 16 vCPUs (AMD EPYC, Intel Xeon).", "r²SCAN+rVV10 single point on a slab, with a search for lower electronic states, 2 runs (96 to 100 atoms): 126 to 196 s each on 16 vCPUs (AMD EPYC, Intel Xeon).", "optB88-vdW single point on a slab, with a search for lower electronic states, 2 runs (96 to 100 atoms): 24 to 78 s each on 16 vCPUs (AMD EPYC).", "RPBE single point on a slab, with a search for lower electronic states, 2 runs (96 to 100 atoms): 22 to 28 s each on 16 vCPUs (AMD EPYC).", "rev-vdW-DF2 force constants of an adsorbate by finite differences in the DFT code (100 atoms): 468 s on 16 vCPUs (AMD EPYC)."]}